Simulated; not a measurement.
{"property": "migration barrier of a dopant or an impurity", "host": "BN", "host_structure": "hexagonal", "guest": "Sb", "defect": "interstitial Sb", "charge": 1, "unpaired_electrons": 2, "choice_of_charge": "A rough first look in r²SCAN tried the charges +5, +3, +1 and −1, and set aside +5, for which it had no lowest form that held its carriers. This one was taken as the lowest of the rest over part of the gap. It needn't be the stable one at a given Fermi level.", "definition": "The highest point of the lowest path that was found on which the guest can travel without end in at least one direction, counted from the defect's lowest form (a form is a relaxed local minimum), at a fixed charge and spin. As for diffusion in equilibrium, the path needn't pass through that form, though a guest that starts there has to get out of it first. The guest may take a host atom's site while that atom stays beside it (within 3.3 Å for the lowest form, unless the path has a lower one, and about 4.7 Å on the way, or 0.3 Å more in the larger cell). It leaves out the energy to form the defect, and any trapping at others.", "method": "Plane-wave PAW DFT in our DFT code, on the host's measured lattice (Wyckoff, Crystal Structures, volume 1, 1963), with the supercell fixed and all atoms free, but for one far atom in each layer, whose two coordinates along the layer were fixed to keep the layers in register. Forms were relaxed from many starts and joined by climbing-image elastic bands, in r²SCAN at 420 eV, in 128 sites with one mean-value k-point. The search then went on from its low forms and hops in 432 sites with the Γ point. In all it took 86 relaxations and 81 bands in r²SCAN. r²SCAN's barrier is from single points on the deciding structures, at 520 eV with one mean-value k-point. HSE06's adds to each of those the change from r²SCAN to HSE06 in the 128-site cell, where both relaxed the forms and the bands. HSE06 had no search of its own. The number of unpaired electrons was held, and a path on which it changes could be lower. A charged cell has a uniform background, and no correction, which would nearly cancel in a barrier. There is no zero-point, thermal, spin–orbit or added dispersion term.", "known_errors": "Against measured barriers of interstitials, r²SCAN missed 13 in covalent semiconductors, mostly silicon, by 0.11 eV on average (at worst 0.75 too low); 5 of H, Li and He in TiO₂, SnO₂ and In₂O₃ by 0.42 eV on average (at worst 1.15 too low); and 10 loosely measured ones, most in nitrides, by 0.43 eV on average (at worst 1.15 too low). HSE06 did about as well. None was of a halogen or in HfO₂, ZrO₂ or Al₂O₃, and a measured barrier can include trapping or be along a harder direction. The search can miss a lower form or path. A second one, with other random starts and twice the effort, moved 3 of 97 barriers by over 0.1 eV. VASP, on the same structures, came within 0.02 eV of 18 r²SCAN barriers of closed-shell defects in hosts with a gap, on average, and 0.11 at worst.", "migration_barrier_eV": {"r2SCAN": 0.01, "HSE06": 0.01}, "r2SCAN_barrier_is_for_travel": "within the (0 0 1) plane", "directions": {"about": "These are r²SCAN's as relaxed, and those by extent count from form A. Directions and planes are in the conventional cell, and stand for their equivalents, which together may span more dimensions than one path does. All but the lowest had a lighter search, and so are upper bounds.", "r2SCAN_barriers_by_extent_of_travel_eV": {"within the (0 0 1) plane": 0.01}}, "path": {"about": "Structures and energies here are r²SCAN's as relaxed, before the final single points, and energies count from form A. A letter stands for all of a form's copies by symmetry, and a hop may be taken either way. Up to five of the lowest forms are listed, with those on the path. Other atoms than those named may lie well off their sites.", "forms": {"A": {"r2SCAN_energy_eV": 0.0, "is": "Sb between the sites. Nearest to the guest are 2 N at 2.44 Å, 2 B at 2.55 Å, 4 B at 2.91 to 2.93 Å and at least 4 N at 3.01 Å."}, "B": {"r2SCAN_energy_eV": 0.01, "is": "Sb between the sites. Nearest to the guest are 1 N at 2.31 Å, 4 B at 2.54 to 2.69 Å and 3 N at 2.79 Å."}, "C": {"r2SCAN_energy_eV": 5.98, "is": "Sb 1.0 Å from a site of B, with a displaced B atom 3.2 Å from it. Nearest to the guest are 2 N at 1.99 to 2.02 Å and 1 B at 2.48 Å."}, "D": {"r2SCAN_energy_eV": 6.04, "is": "Sb between the sites, with a displaced B atom 2.2 Å from it. Nearest to the guest are 2 N at 2.00 Å, 1 B at 2.17 Å and 1 N at 2.48 Å."}, "E": {"r2SCAN_energy_eV": 6.13, "is": "Sb between the sites, with a displaced B atom 3.0 Å from it. Nearest to the guest are 3 N at 1.97 to 2.11 Å."}}, "hops": [{"hop": 1, "between": ["B", "A"], "largest_moves": "Sb by 0.7 Å", "r2SCAN_energies_along_it_eV": [0.01, 0.01, 0.01, 0.0, 0.01], "is_the_highest": true}], "a_sequence_of_hops_that_repeats": [1, 1], "at_the_highest_saddle": "Nearest to the guest are 1 N at 2.32 Å, 4 B at 2.54 to 2.72 Å and 3 N at 2.69 to 2.84 Å."}, "other_spins_with_energies_over_this_lowest_form": [{"unpaired_electrons": 0, "is_a_closed_shell": true, "lowest_form_eV": {"r2SCAN_in_the_smaller_cell": 0.56}, "top_of_its_path_eV": {"r2SCAN_in_the_smaller_cell": 0.58}}], "r2SCAN_as_relaxed_by_sites_in_the_supercell_eV": {"128": 0.01, "432": 0.01, "128, for the larger cell's form and saddle": 0.01}, "structures": {"about": "The cells are the host's measured ones. The atoms are those within 4.5 Å of the guest, in Å from it, as r²SCAN relaxed them. The saddle needn't lie beside the lowest form.", "space_group": "P6_3/mmc (194)", "conventional_cell_ang": [[2.504, 0.0, 0.0], [-1.252, 2.169, 0.0], [0.0, 0.0, 6.661]], "supercell_ang": [[15.024, 0.0, 0.0], [-7.512, 13.011, 0.0], [0.0, 0.0, 19.983]], "lowest_form": ["Sb 0.00 0.00 0.00", "N -0.01 -0.70 2.33", "N -0.01 0.71 -2.33", "B -0.01 -0.77 -2.43", "B -0.01 0.78 2.43", "B 1.27 -1.45 2.19", "B 1.27 1.45 -2.19", "B -1.29 -1.45 2.19", "B -1.29 1.45 -2.19", "N 1.25 -1.47 -2.30", "N 1.25 1.48 2.30", "N -1.28 -1.47 -2.30", "N -1.28 1.48 2.30", "N 2.50 -0.71 2.11", "N 2.50 0.71 -2.11", "N -2.52 -0.71 2.11", "N -2.52 0.72 -2.11", "B 2.51 -0.74 -2.14", "B 2.51 0.75 2.14", "B -2.53 -0.74 -2.14", "B -2.53 0.74 2.13", "N 1.24 -2.87 2.00", "N 1.24 2.88 -2.00", "N -1.26 -2.87 2.00", "N -1.26 2.88 -2.00", "B 1.25 -2.91 -2.07", "B 1.25 2.92 2.07", "B -1.27 -2.91 -2.07", "B -1.27 2.92 2.07", "B -0.01 -3.60 1.94", "B -0.01 3.61 -1.94", "N -0.01 -3.62 -1.99", "N -0.01 3.63 1.99", "B 3.75 -1.43 1.91", "B 3.75 1.44 -1.91", "N 3.74 -1.45 -1.93", "N 3.74 1.46 1.93", "B -3.77 -1.43 1.91", "B -3.77 1.44 -1.91", "N -3.76 -1.45 -1.92", "N -3.76 1.46 1.92"], "highest_saddle": ["Sb 0.00 0.00 0.00", "N 0.00 0.17 2.31", "B 0.00 0.20 -2.54", "B 0.00 -1.32 2.28", "N 0.00 -1.26 -2.38", "B 1.29 0.92 2.21", "B -1.29 0.92 2.21", "N 1.26 0.91 -2.38", "N -1.26 0.91 -2.38", "N 1.26 -2.01 2.15", "N -1.26 -2.01 2.15", "B 1.26 -1.99 -2.19", "B -1.27 -1.99 -2.19", "N 2.52 0.18 2.10", "N -2.52 0.18 2.10", "B 2.52 0.18 -2.18", "B -2.52 0.18 -2.18", "N 1.26 2.35 2.06", "N -1.26 2.35 2.06", "B 1.26 2.37 -2.16", "B -1.26 2.37 -2.16", "B 2.52 -1.28 2.05", "B -2.52 -1.28 2.05", "N 2.51 -1.26 -2.12", "N -2.51 -1.26 -2.12", "B 0.00 3.08 1.99", "N 0.00 3.07 -2.09", "N 1.25 -3.42 -1.99", "N -1.25 -3.42 -1.99", "B 1.26 -3.45 1.94", "B -1.26 -3.45 1.94", "B 3.76 0.90 1.89", "B -3.77 0.90 1.89", "N 3.75 0.90 -1.98", "N -3.75 0.90 -1.98", "B 2.51 3.07 1.88", "B -2.51 3.07 1.88", "N 2.50 3.07 -1.97", "N -2.50 3.07 -1.96"]}, "warnings_in_any_run_including_those_set_aside": {"cutoff_below_recommended": "The cutoff of 420 eV is below the recommended 500 eV.", "neb_end_point": "The last end point has a residual force of 0.285 eV/Å, so the barrier from this end point is underestimated.", "changed_spin": "The magnetic moment of an atom or the cell changed by 0.1 Bohr magnetons between two SCF runs.", "lost_moment": "At the first end point and image 1 and image 2: An atom or the cell lost its initial magnetic moment.", "barrier_in_doubt": "The path is highest at an end point, so it has no barrier, to the accuracy of force_tolerance.", "neb_electronic_states": "The barrier may be based on energies from two different electronic states."}, "run_times": ["a first look at one charge, with several r²SCAN relaxations side by side, in our DFT code (129 atoms): 173 s on 16 vCPUs (AMD EPYC).", "a stretch of the search, which is many r²SCAN relaxations and elastic bands, in our DFT code, 3 runs (129 atoms): 5,520 to 6,599 s each on 16 vCPUs (AMD EPYC).", "r²SCAN single point, in our DFT code, 6 runs (129 atoms): 13 to 20 s each on 16 vCPUs (AMD EPYC).", "a stretch of the search, which is many r²SCAN relaxations and elastic bands, in our DFT code (433 atoms): 2,898 s on 32 vCPUs (AMD EPYC).", "r²SCAN single point, at the higher cutoff and on the finer mesh, in our DFT code, 2 runs (433 atoms): 177 to 182 s each on 16 vCPUs (AMD EPYC).", "relaxations in r²SCAN and then in HSE06, in our DFT code (129 atoms): 136 s on 16 vCPUs (AMD EPYC).", "elastic bands in r²SCAN and then in HSE06, with their ends' relaxations, in our DFT code (129 atoms): 565 s on 16 vCPUs (AMD EPYC).", "HSE06 single point, in our DFT code (129 atoms): 80 s on 16 vCPUs (AMD EPYC)."]}